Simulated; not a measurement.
{"formula": "ScPd4In", "space_group": "C2/m", "property": "plasma frequency and Fermi velocity", "method": {"name": "r²SCAN", "program": "The DFT code and BoltzTraP2 26.3.1", "known_error": "In our tests on 28 metals, its plasma frequencies missed the measured ones by 13% in the median and were mostly too high, most of all in the magnets Fe and FeSn, at 1.7 and 2.6 times the measured."}, "notes": ["BoltzTraP2 interpolated the bands from 557 irreducible k-points. The sums over the Fermi surface are at 300 K, without spin–orbit coupling. The plasma frequency is Drude's, unscreened. All electrons are taken to have one mean free path λ, which isn't calculated. Correlations that make electrons heavier are left out."], "structure": {"cell": {"a": 9.417, "b": 3.715, "c": 6.013, "beta": 110.37}, "sites": [["Sc", "2a", 0, 0, 0], ["Pd", "4i", 0.335, 0, 0.1678], ["Pd", "4i", 0.339, 0, 0.6739], ["In", "2c", 0, 0, 0.5]], "relaxed_in": "r²SCAN", "starting_structure": "a calculated one from the Alexandria database"}, "values": {"plasma_frequency_eV": 4.62, "rms_fermi_velocity_1e5_m_per_s": 6.24, "resistivity_times_mean_free_path_1e-16_ohm_m2": 15.0, "lowest_plasma_frequency_eV": 4.32, "highest_plasma_frequency_eV": 5.1, "resistivity_times_mean_free_path_along_best_axis_1e-16_ohm_m2": 12.3, "resistivity_times_mean_free_path_along_worst_axis_1e-16_ohm_m2": 18.1}, "ground_state": {"method": "r²SCAN", "program": "dft", "energy_above_hull_meV_per_atom": 68, "magnetic_order": "none"}, "notes_on_the_results": {"notes": ["The plasma frequency is 5.10 eV at 5° from [10−1], 4.40 along b and 4.32 at 21° from the normal to the ab plane, with a root mean square of 4.62. On their own k-mesh, these sums have 0.34 states per eV and atom at the Fermi level.", "The resistivity times λ is 12.3 × 10⁻¹⁶ Ω m² at 18° from a, 15.6 along b and 18.1 at 18° from the normal to the ab plane, with a harmonic mean of 15.0."]}, "run_times": {"this_property": ["r²SCAN single point with band energies, 3 runs (6 atoms, 525 k-points): from 5 s (bands at 557 k-points) to 11 s (bands at 320 k-points) on 16 vCPUs, summing to 24 s.", "BoltzTraP2, band interpolation and Boltzmann transport, 2 runs (6 atoms, 4 bands): 7 s (218 irreducible k-points) and 7 s (557 irreducible k-points) on 4 vCPUs (AMD EPYC).", "Together these used 7.3 vCPU-minutes."]}}